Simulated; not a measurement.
{"formula": "CuAuGa", "space_group": "I4mm", "property": "electric field gradients and quadrupole couplings", "method": {"name": "r²SCAN", "program": "dft", "known_error": "These runs use's own PAW data, which differ from the ground state's."}, "notes": ["The gradients are for atoms at rest. Vzz is the tensor's principal value of largest size. A coupling is the size of eQVzz/h, for the isotope's tabulated quadrupole moment Q (Stone, IAEA, INDC(NDS)-0833, 2021).", "Spin–orbit coupling is left out, which can move the gradients at and beside Au. In our tests it moved some heavy elements' by next to nothing, and Bi's in Bi₂Se₃ by over half."], "caution": "Some of these results are doubtful; see the notes after them.", "values": {"sites": {"Cu": {"Vzz_1e21_V_per_m2": -2.09, "asymmetry": 0.0, "isotope": "63Cu", "quadrupole_coupling_size_MHz": 11.1, "highest_NQR_line_MHz": 5.56}, "Au": {"Vzz_1e21_V_per_m2": -20.1, "asymmetry": 0.0, "Vzz_axis": "along c (along its bonds to Cu and Ga)", "isotope": "197Au", "quadrupole_coupling_size_MHz": 266, "highest_NQR_line_MHz": 133}, "Ga": {"Vzz_1e21_V_per_m2": -4.92, "asymmetry": 0.0, "isotope": "69Ga", "quadrupole_coupling_size_MHz": 20.3, "highest_NQR_line_MHz": 10.2}}}, "structure": {"cell": {"a": 3.332, "c": 8.079}, "sites": [["Cu", "2a", 0, 0, 0], ["Au", "2a", 0, 0, 0.3326], ["Ga", "2a", 0, 0, 0.6596]], "relaxed_in": "r²SCAN", "starting_structure": "a calculated one from the Alexandria database"}, "ground_state": {"method": "r²SCAN", "program": "dft", "energy_above_hull_meV_per_atom": 63, "magnetic_order": "none"}, "notes_on_the_results": {"notes": ["By Löwdin's projections in the DFT code, Au's d orbitals hold 9.63 electrons, and dxy + dx²−y² − (dxz + dyz)/2 − dz² is +0.02, with z along the axis of Vzz. These counts move charge from anions to cations, so they compare only between sites with like neighbours, and to about 0.03 electron. A positive imbalance makes Vzz more positive, but uneven p orbitals, which aren't counted, often outweigh it.", "The gradient at Au is less sure than the known error says. Those of linear gold(I) were 11 to 38% too small, and those of square-planar gold(III) up to 1.9 mm/s off, most of all where the measured one is near zero.", "At Cu and Ga, a coarser mesh of k-points may change the gradient by up to a quarter, or by 0.04 × 10²¹ V/m² where it is small."]}, "run_times": {"this_property": ["r²SCAN single point with electric field gradients (3 atoms, 23,328 k-points): 2.3 min on 4 vCPUs (Intel Xeon).", "r²SCAN single point with electric field gradients on a coarser k-mesh as a check (3 atoms, 9,000 k-points): 19 s on 4 vCPUs (Intel Xeon).", "r²SCAN single point (3 atoms, 4,608 k-points): 28 s on 4 vCPUs (AMD EPYC).", "Together these used 12 vCPU-minutes."]}}